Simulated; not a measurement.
{"formula": "Ta3Al2C", "space_group": "P4_132", "property": "core-level shift in X-ray photoemission", "of": {"line": "Ta 4f", "reference": "tantalum, in space group 229"}, "method": {"name": "r²SCAN without spin–orbit coupling, with a core electron lifted to the Fermi level on one atom in a supercell of 48 atoms, and the valence electrons relaxed (ΔSCF). Our own script subtracts the reference crystal's result", "program": "VASP 6.6.1", "known_error": "In our tests on 43 lines of metals it missed the measured shifts by 0.3 eV on average, and Pd's and Pt's in intermetallics were about 0.6 too high."}, "notes": ["A positive shift is a higher binding energy than the reference's. The initial-state part is from the level's depth in the ground state, and the screening part is positive where the hole is screened less well than in the reference. Satellites, vibrations and surfaces are left out.", "The level's depth is from the crystal's own cell, and the screening part from two runs of the supercell with the same settings, with the hole and without. There the hole's atom is a species of its own, and the others may have softer PAW files.", "The reference was calculated at its measured structure."], "values": {"binding_energy_from_the_fermi_level_eV": 22.68, "binding_energy_shift_eV": 1.08, "initial_state_part_eV": 0.91, "screening_part_eV": 0.18, "counted_from": "the Fermi level", "reference_counted_from": "the Fermi level"}, "structure": {"cell": {"a": 7.059}, "sites": [["Ta", "12d", 0.125, 0.2049, 0.4549], ["Al", "8c", 0.0704, 0.0704, 0.0704], ["C", "4a", 0.375, 0.375, 0.375]], "relaxed_in": "r²SCAN", "starting_structure": "a calculated one from the Materials Project"}, "ground_state": {"method": "r²SCAN", "program": "our DFT code", "energy_above_hull_meV_per_atom": 0, "magnetic_order": "none"}, "run_times": {"this_property": ["VASP, r²SCAN ground state with its core levels, 2 runs: 19 s (1 atom, 23×23×23 k-mesh) and 2.6 min (24 atoms, 256 k-points) on 16 vCPUs (AMD EPYC).", "VASP, r²SCAN ΔSCF core-level binding energy from a ground state and a core-hole run, 2 runs (4×4×4 k-mesh): 5.0 min (27 atoms) and 11 min (48 atoms) on 16 vCPUs.", "Together these used 5.0 vCPU-hours.", "Its runs, timed or not, include those on its reference."]}}